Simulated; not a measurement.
{"compound": "Fe(C6H6O)(CO)3", "formula": "C9H6FeO4", "g_per_mol": 234.0, "ligands_with_charges_guessed_from_their_bond_lengths": {"C6H6O": "C=c1ccoc1=C, bound by 4 C", "CO": "[C-]#[O+], bound by 1 C"}, "crystal": "The start is a measured structure (at 120 K, Boese et al., 1999, doi:10.1107/S0108270199099989; COD 2008111). As it's used here, it's in P2/c and is made of molecules, with 4 C9H6FeO4 in a primitive cell.", "method": "Plane-wave PAW DFT in VASP 6.6.1, at 520 eV, without spin–orbit coupling. rev-vdW-DF2 relaxed the crystal, with its cell and in its starting symmetry unless a mode at Γ proved clearly unstable, and the free molecule. r²SCAN-D4, r²SCAN+rVV10 and, in all but the dearest crystals, PBE0-D4 are single points on those structures. The compound is taken to stay this crystal and to evaporate whole: melting, other crystal forms, the loss of a ligand and decomposition weren't calculated, so a value doesn't show that it can be sublimed. Each molecule is in a cube that keeps it over 9 Å from its images, with a dipole correction. The crystal's k-mesh is 3×2×2 for its energies, in a primitive cell of 6.5×12.2×12.3 Å. PBE0's exact exchange is cut off at 7 Å in both phases. No larger or smaller molecule was tried in the vapour. Every method shares rev-vdW-DF2's harmonic vibrations. The crystal has no thermal expansion or disorder, which overstates the entropy of sublimation and the pressure. The gas is ideal, with one conformer and any mirror image. Above its melting point the real pressure is the liquid's, which is lower. The vibrations come from finite differences, of 0.007 Å in the gas and 0.007 Å in the crystal, in a cell of 160 atoms at one k-point, with Phonopy and no dipole–dipole correction. Imaginary modes count as real, and none as under 8 cm⁻¹. By our own approximation, each group that can turn has a weak further spring, so that its entropy tends to a free rotor's and doesn't grow without limit.", "known_errors": ["In a check against measurements, rev-vdW-DF2 met our marks for enthalpies and temperatures, but missed our mark for changes between like compounds. They're mostly halides, carbonyls, cyclopentadienyls and β-diketonates, with no amide or alkoxide. Some vibrations, single points and gases' shapes were redone after its first scores.", "On 69 measured crystals the enthalpy's mean error was 13% in rev-vdW-DF2, 13% in r²SCAN-D4, 19% in r²SCAN+rVV10 and 11% in PBE0-D4, with biases of +8%, +3%, +17% and +3%. Part of that is the measurements', as two of one compound differ by 13% on average, in the 39 that have several. In rev-vdW-DF2 the change between 92 like pairs was off by 14 kJ/mol (81% of its mean size), with the right sign in 40 of the 53 changes of 10 kJ/mol or more.", "On 29, the kelvins at which a measured pressure is reached were off by 8%, 12%, 8% and 12%, in that order of methods, and the pressures by a mean 1.0, 1.6, 1.0 and 1.7 powers of ten. For the 16 metal-organics, hypothetical packings included, log10 of the calculated pressure over the measured one averaged +1.2, +1.9, +0.1 and +2.4, and 9 M(acac)3's entropies of sublimation were 12 to 20% too high, which r²SCAN+rVV10's high enthalpies offset.", "Hypothetical packings were off by 24% in 25 enthalpies and 15% in 6 temperatures, in rev-vdW-DF2. The worst temperature, ZrBr4's, was off by -44%.", "A second DFT program, our DFT code, repeated 44 early crystals' static energies on the same structures. It differed by a mean 1.5% in r²SCAN+rVV10, but was always lower in rev-vdW-DF2: by 4 to 7% for compounds with carbon, and by up to 18% for halides.", "In small crystals, 680 eV (six tested) or finer grids (five) moved the static energies by 0.6% at most. Another 3 Å on the least vacuum and the mesh's least repeat (eleven) moved them by up to 0.3%, or 2% in SbI3. A larger cell for the vibrations moved six crystals' entropies by up to 1.6%, and their lowest optical modes by up to 7%, but in 39 whose first cell had forces of over 0.04 eV/Å it moved the entropy by up to 6%, and in 17 of those a low mode by 10 to 58%. ", "For a random 30 early molecules of over 35 atoms, a longer search of the gas's shapes, from another seed, gained at most 0.6 kJ/mol (0.3% of the static energy). "], "spin": {"net_unpaired_electrons": "0", "about": "No other spin of the crystal's own molecule was calculated."}, "sublimation": [{"change": "Fe(C6H6O)(CO)3, crystal → Fe(C6H6O)(CO)3, gas", "static_energy_kJ_per_mol": {"rev-vdW-DF2": 80.6, "r²SCAN-D4": 76.2, "r²SCAN+rVV10": 86.5, "PBE0-D4": 73.6, "range": "12.9 kJ/mol, 16% of their mean size"}, "enthalpy_at_298_K_kJ_per_mol": {"rev-vdW-DF2": 75.2, "r²SCAN-D4": 70.8, "r²SCAN+rVV10": 81.1, "PBE0-D4": 68.3, "range": "12.8 kJ/mol, 17% of their mean size"}, "entropy_at_298_K_and_1_bar_J_per_mol_K": 203, "zero_point_change_kJ_per_mol": -3.0}], "vapour_pressure_over_the_crystal": {"°C": [-25, 25, 75], "log10_Pa": {"r²SCAN-D4": [0.7, 3.2, 5.0], "r²SCAN+rVV10": [-1.5, 1.4, 3.4], "PBE0-D4": [1.2, 3.6, 5.4]}, "K_at_which_it_is_133_Pa_(1_Torr)": {"rev-vdW-DF2": 292, "r²SCAN-D4": 275, "r²SCAN+rVV10": 314, "PBE0-D4": 265, "range": "49 K, 17% of their mean size"}}, "parts_of_the_first_static_energy_kJ_per_mol": {"parting_the_rigid_molecules_in_rev-vdW-DF2": 81.5, "their_relaxing_in_the_gas_in_rev-vdW-DF2": -0.9, "the_D4_term_of_r²SCAN-D4": 44.8, "the_D4_term_of_PBE0-D4": 76.5}, "in_rev-vdW-DF2": {"mean_bonds_Å": {"measured": {"Fe–C": 1.971}, "relaxed_crystal": {"Fe–C": 1.963}, "gas": {"Fe–C": 1.96}}, "crystal": {"density_g_per_cm3": 1.683, "short_contacts_between_molecules_Å": {"O···H": 2.3, "C···C": 3.35, "C···H": 2.85, "Fe···O": 3.98}, "lowest_optical_modes_at_Γ_cm-1": "19 25 31 32 37 41 44 53 53 57 57 61", "space_group": "P2/c", "hall_symbol": "-P 2yc", "cell_Å_and_degrees": [12.195, 6.489, 14.333, 90.0, 125.474, 90.0], "fractional_sites": "Fe 0.7909 0.7198 0.4917; O 0.8604 0.9816 0.3660; O 0.6672 0.4178 0.3050; O 0.0428 0.5043 0.6578; O 0.6101 0.1035 0.4368; C 0.8337 0.8780 0.4167; C 0.7150 0.5372 0.3795; C 0.9431 0.5917 0.5917; C 0.4855 0.0120 0.3616; C 0.4843 0.8118 0.3878; C 0.8315 0.9683 0.6034; C 0.6901 0.5897 0.5568; C 0.6915 0.9544 0.5162; C 0.6173 0.7674 0.4898; H 0.4096 0.1123 0.2940; H 0.3993 0.7069 0.3425; H 0.8676 0.9072 0.6878; H 0.8861 0.1031 0.6046; H 0.7546 0.6049 0.6501; H 0.6431 0.4388 0.5249"}, "gas": {"Fe(C6H6O)(CO)3": {"search": "The learned potential OrbMol-v2 relaxed 32 shaken starts, with any groups turned, and no other isomer tried. DFT relaxed the shape that it has in the crystal's start, and the potential's lowest. They ended within 0.3 kJ/mol.", "ligand_atoms_at_bonding_distance": "Fe has 7 C", "dipole_D": 3.38, "symmetry_within_0.3_Å": {"symmetry_number": 1, "is_chiral": true}, "lowest_modes_cm-1": "48 73 77 81 94 112 195 233 306 376 387 401", "structure_Å": "Fe 0.415 0.173 0.264; O 1.964 -0.136 -2.214; O 1.201 -2.499 1.192; O 2.173 1.871 1.875; O -1.860 0.135 -1.856; C 1.347 -0.014 -1.236; C 0.888 -1.443 0.818; C 1.492 1.181 1.233; C -2.448 -1.065 -1.499; C -2.350 -1.316 -0.170; C -0.568 1.845 -0.555; C -1.122 0.191 1.684; C -1.378 0.687 -0.686; C -1.667 -0.177 0.410; H -2.876 -1.625 -2.323; H -2.731 -2.188 0.352; H -0.818 2.550 0.242; H -0.183 2.305 -1.467; H -1.282 1.216 2.032; H -1.127 -0.554 2.483"}}}, "run_times": ["r²SCAN single point on a molecule, to choose its spin, in VASP (20 atoms): 56 s on 16 vCPUs (AMD EPYC).", "rev-vdW-DF2 relaxation of a crystal and its cell in VASP (80 atoms): 2,417 s on 16 vCPUs (AMD EPYC).", "rev-vdW-DF2 force constants of a crystal by finite differences in VASP, 3 runs (160 atoms): 3,672 to 4,664 s each on 16 vCPUs (AMD EPYC, Intel Xeon).", "phonons and free energies from the force constants, in Phonopy (80 atoms): 3 s on 4 vCPUs (AMD EPYC).", "single points on a crystal, up to r²SCAN+rVV10, in VASP (80 atoms): 975 s on 16 vCPUs (AMD EPYC).", "single points on a crystal, up to PBE0, in VASP (80 atoms): 11,042 s on 32 vCPUs (AMD EPYC).", "rev-vdW-DF2 single point on a molecule in its crystal's shape, in VASP (20 atoms): 99 s on 16 vCPUs (AMD EPYC).", "a search of a molecule's shapes, with the learned potential OrbMol-v2 (20 atoms): 45 s on 8 vCPUs (AMD EPYC).", "rev-vdW-DF2 relaxation of a molecule in VASP, 2 runs (20 atoms): 926 to 1,108 s each on 16 vCPUs (AMD EPYC).", "rev-vdW-DF2 force constants of a molecule by finite differences in VASP, 2 runs (20 atoms): 1,679 to 1,960 s each on 16 vCPUs (AMD EPYC).", "single points on a molecule, up to r²SCAN+rVV10, in VASP (20 atoms): 239 s on 16 vCPUs (AMD EPYC).", "single points on a molecule, up to PBE0, in VASP (20 atoms): 190 s on 16 vCPUs (AMD EPYC)."]}